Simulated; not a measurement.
{"formula": "Ag2Zr(SeO3)2F2", "space_group": "Cmce", "property": "point defect", "of": {"defect": "N on O's site", "site": ["O", "8f", 0, 0.2353, 0.9161]}, "method": {"name": "DD-RSH-CAM supercell at one k-point, with the atoms held where r²SCAN left them after a search in PBEsol, and corrected for its size", "program": "VASP 6.6.1, with our DFT code for the band gap and the permittivities, and pydefect 0.10.1 for the correction", "known_error": "Four deep acceptors' levels were 0.4 to 1.2 eV deeper than measured."}, "notes": ["VASP then ran DD-RSH-CAM on four of the defect's structures and on the perfect cell, with the atoms held. Those are the states that were stable in r²SCAN or might become so, and the hybrid hasn't tested any other charge. The valence-band top is the perfect cell's highest level, moved by r²SCAN's step from its k-point to the true top, and the gap of 5.5 eV is DD-RSH-CAM's by our DFT code. DD-RSH-CAM's share of exact exchange falls from 100% at short range to 26% at long range, which is the inverse of the crystal's electronic permittivity, and is half way between at 0.4 Å. Where a band edge is made of d levels whose shell isn't full, DD-RSH-CAM's gap can be far too wide: by 1 to 3 eV in the monoxides from MnO to NiO (Liu et al., 2020, J. Phys.: Condens. Matter 32, 015502). In our tests it is 0.7 eV too wide in TiO₂, whose shell is empty, and in LiCoO₂, whose cobalt has no moment, it is 6.5 eV where HSE06 gives 4.2.", "Only the nearest neighbours are listed, so longer bonds may be left out.", "The remaining notes are on the crystal's structure and ground state.", "r²SCAN puts Cu's and Ag's filled d levels too high, so such a compound's gap is typically 0.8 to 1.5 eV too narrow, and can close."], "caution": "Some of these results are doubtful; see the notes after them.", "values": {"host_band_gap_eV": 5.54, "stable_charges": [0, -1], "transition_levels": [{"charges": "0/-1", "above_valence_band_eV": 2.36, "below_conduction_band_eV": 3.18}]}, "structure": {"cell": {"a": 7.404, "b": 31.432, "c": 6.29}, "sites": [["Ag", "8d", 0.2204, 0, 0], ["Ag", "8e", 0.25, 0.2328, 0.25], ["Zr", "8e", 0.25, 0.1193, 0.25], ["Se", "8f", 0, 0.0756, 0.6623], ["Se", "8f", 0, 0.182, 0.8721], ["O", "8f", 0, 0.0243, 0.7364], ["O", "8f", 0, 0.2353, 0.9161], ["O", "16g", 0.183, 0.0741, 0.491], ["O", "16g", 0.1823, 0.1685, 0.0259], ["F", "8f", 0, 0.0933, 0.1215], ["F", "8f", 0, 0.1453, 0.3869]], "relaxed_in": "r²SCAN", "starting_structure": "a measured one from the Crystallography Open Database"}, "ground_state": {"method": "r²SCAN", "program": "our DFT code", "energy_above_hull_meV_per_atom": 0, "magnetic_order": "none"}, "notes_on_the_results": {"notes": ["Charges from +1 to −1 were calculated, in a supercell of 104 atoms whose images lie 9.7 Å apart. There, at one mean-value k-point, away from Γ, VASP relaxed eleven defect structures with PBEsol, and then, with r²SCAN, the best at each charge that the defect held. A relaxation stops, often at its first step in the second functional, once it is predicted to gain under 4 meV more in the first or 8 meV in the second, and that gain is counted. One that runs out of steps may have up to 50 meV left. The size correction (after Kumagai and Oba) uses a static permittivity of 8.8 to 10.7 by axis. Of three sites it is on the one that is lowest at a charge of −1, by 0.55 and 0.58 eV in PBEsol. Its other charges were started only there, and on another site its levels may differ. Of the four sites that O has, only three were calculated.", "As the Fermi level rises through the gap, the defect's charge goes from 0 to −1. (0/−1) lies 2.36 eV above the valence-band top and 3.18 eV below the conduction-band bottom. No positive state was found to be stable in the gap (though the crossing (+1/0) lies only 0.30 eV inside the valence band).", "Counting from the valence-band top, the study from r²SCAN's energies, in HSE06's gap of 3.8 eV, has (+1/0) at 0.47 eV; (0/−1) at 1.28 eV. That puts (+1/0) 3.28 eV and (0/−1) 2.47 eV below HSE06's conduction-band bottom.", "At a charge of −1, it has 1 Se at 1.74 Å and 2 Ag at 2.23 Å, where O had 1 Se at 1.70 Å and 2 Ag at 2.35 Å. At a charge of 0, with one unpaired electron and 60% of the atoms' spin on one N, it has 1 Se at 1.80 Å and 4 Ag at 2.25 to 2.34 Å, where O had 1 Se at 1.70 Å and 2 Ag at 2.35 Å.", "At a charge of +1, DD-RSH-CAM leaves a force of 2.8 eV/Å, net of any in the perfect cell, on an atom of a localised state that misses being stable by 0.30 eV, so that state might gain up to some tenths of an eV by relaxing."]}, "run_times": {"this_property": ["Our DFT code, r²SCAN DFPT permittivity and Born charges with their ground state (52 atoms, 32 k-points, further k-points of its own for the field's response): 82 s on 16 vCPUs (AMD EPYC).", "Our DFT code, RPA@r²SCAN dielectric matrix at one q-point with its ground state (52 atoms, 4 k-points, 3,053 empty bands, 100 eV screening cutoff): 4.6 min on 16 vCPUs (AMD EPYC).", "Our DFT code, DD-RSH-CAM single point (52 atoms, 12 k-points): 4.3 min on 32 vCPUs (AMD EPYC).", "Our DFT code, r²SCAN single point (52 atoms, 12 k-points): 22 s on 4 vCPUs (AMD EPYC).", "Our DFT code, HSE06 single point (52 atoms, 12 k-points): 2.9 min on 32 vCPUs (AMD EPYC).", "Our DFT code, r²SCAN single point with band energies (52 atoms, 32 k-points, bands at 4 k-points): 14 s on 16 vCPUs (AMD EPYC).", "Our DFT code, r²SCAN DFPT Γ-point phonons, permittivity and Born charges with their ground state (52 atoms, 32 k-points, further k-points of its own for the field's response): 7.3 min on 16 vCPUs (AMD EPYC).", "pydefect, finite-size charge corrections, 19 runs: 2 to 4 s each on 4 vCPUs (AMD EPYC), summing to 48 s.", "Its runs, timed or not, include those on the perfect crystal, and the semilocal search for the defect's structures."]}}